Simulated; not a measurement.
{"reaction": "[Cr(H₂O)₆]³⁺ + Br⁻ ⇌ [CrBr(H₂O)₅]²⁺ + H₂O", "what": "Binding of Br⁻, to give Cr(III) with 1 × bromide, at a net charge of +2", "ligand": {"name": "bromide", "as_a_neutral_molecule": "HBr", "SMILES_without_its_movable_protons,_and_with_its_donors_numbered": "[Br-:1]"}, "about": "An equilibrium in water at 25 °C and infinite dilution, of the sort that decides what wet etches, cleans and polishes dissolve and keep in solution. A complex here has one central atom, and is given in its lowest form found, with whatever number of bound waters that has. Ions and ligands are crossed to fill series, so many of these species would really precipitate, polymerise or react further, or form too slowly to be seen, and none of that is considered.", "series": ["Binding of Br⁻, to give M(III) with 1 × bromide, at a net charge of +2", "Binding of L, with a charge of −1, to give Cr(III) with 1 × L, at a net charge of +2", "Binding of Br⁻, to give Cr(III) with n × bromide, at a net charge of +3 − n"], "method": {"solvent": "There are two models of the water, both inside a continuum. The fuller one gives each solute 12 explicit outer waters, beyond any that are bound to its centre. The other has no outer waters. The continuum has no hydrogen bonds, and hydrates small or highly charged ions too weakly, so without outer waters a reaction that neutralises charge is often too favourable by many powers of ten.", "structures": "The learned potential OrbMol-v2, with a cheap continuum and corrections from DFT, searched the number of bound waters, the donors, the protons' places, the shape and the conformation. The lowest forms were then relaxed in B3LYP-D4 by PySCF, in C-PCM water with SMD's radii, with def2-SVP on H to F, def2-TZVP on heavier atoms (less the main groups' f functions), and diffuse functions on N, chalcogens and halogens. They were ranked by their free energy in ωB97M-V, the main method, less 8 kJ/mol for each bound water, which is our estimate of its gain from outer waters. The lowest was given outer waters, as were any close second and any likely form with one or two more bound waters, which may last only among outer ones. The lowest of those was then taken, by that method and the potential's vibrations, or by DFT's own where those were in doubt. It's used in every method. The model with no outer waters uses the form from which that cluster was begun, which needn't be its own lowest. Except under its clusters, a species is described below as it is with no outer waters.", "outer_waters": "The learned potential searched about 250 arrangements of the outer waters on that form, and B3LYP-D4 relaxed the whole of the likeliest cluster in which the solute keeps its protons and ligands. Its vibrations are from one-sided differences of DFT's forces, less the potential's estimate of their anharmonic error. A solute X has the chemical potential of X(H₂O)₁₂, less that of (H₂O)₁₂ at a twelfth of the liquid's concentration. One minimum so stands for the liquid's many arrangements. Bound waters may come off as it relaxes, which leaves more than 12 outer ones, and those further ones are subtracted at water's own chemical potential. The solute's conformation isn't searched again among the waters, so it may keep an inner hydrogen bond that they would really open. A free ligand, or an ion with only water's ligands, usually has the mean of two or three independent searches. Any CCSD(T) value with outer waters is ωB97M-V's, plus what CCSD(T) changes in the reaction without them, in which each proton is for this counted as H₃O⁺ less H₂O. There is none if a species has another form among the waters.", "free_energies": "All methods share the terms for nuclear motion: a rigid rotor with B3LYP-D4's unscaled harmonic vibrations, from differences of its forces, with Grimme's free-rotor entropy for modes under about 100 cm⁻¹. Small imaginary wavenumbers, which waters' nearly free turns often give, count as real. The terms include the spin's multiplicity and the symmetry number, which for a complex and its clusters is that of its donors on the nearest ideal polyhedron, halved if it's chiral and its ligand isn't. A linear complex has the whole molecule's, if that is larger. Other forms, conformers and orbital degeneracy aren't counted. Solutes are at 1 mol/L, and water is the pure liquid.", "energies": "Final energies are single points by PySCF, in the def2-TZVPD basis with density fitting, in SMD's continuum of water at 25 °C, with SMD18's radii for Br and I and at least 2 Å for each metal. Elements past Kr have def2's scalar-relativistic core potentials, and there is no other relativity, no spin–orbit coupling and no counterpoise correction. The second continuum is C-PCM, with 1.2 times the van der Waals radii (1.32 Å for H, and at least 2.4 Å for metals) and no surface tensions. The values in a vacuum are on the same structures. There most ions with two or more negative charges don't bind their last electrons, which only the basis holds in. ωB97M-V was repeated in def2-QZVPPD, as a check of the basis. Psi4 repeated ωB97M-V as a second code, with PCMSolver's IEF-PCM on the same spheres, in the median of five tilings. It began from PySCF's orbitals in a small basis, and took from PySCF SMD's surface tensions and any core potentials' integrals. Open shells are unrestricted. Several fillings of the centre's open shell were tried where its levels lie close.", "water": "With outer waters, a water molecule's chemical potential is the step from (H₂O)₁₂ to (H₂O)₁₃, by the means of about 16 searches of each. Without them, it's that of one molecule in the continuum, at 55.34 mol/L.", "properties": "Charges, spins and Wiberg's bond orders are of ωB97M-V's orbitals in SMD, in intrinsic atomic orbitals that are built on the free atoms' Hartree–Fock orbitals. The frontier levels are that calculation's too, where the lowest empty one is often a diffuse state, and the dipole is about the centre of mass.", "tests": "Of 464 species that were searched again with twice the starts, 13 came out over 14 kJ/mol lower with outer waters, which is 2.5 powers of ten in a constant, and 13 as much higher. The largest fall was 25 kJ/mol. Of 925 searches of outer waters on ions that had several, 1 ended over 25 kJ/mol above their middle one, or the lower of two. Such a stray is left out, but wouldn't be noticed in a complex with a ligand, which nearly always has only one. In 189 reactions with no outer waters, ωB97M-V/def2-QZVPPD was 2.9 kJ/mol from the main method on average (4.2% of their free energies' mean size). In 189 reactions with no outer waters, ωB97M-V by Psi4 was 0.9 kJ/mol from the main method on average (1.3% of their free energies' mean size).", "runs": "The runs below include those on rival forms, whose warnings needn't apply to the forms that are used."}, "results": [{"model": "with 12 outer waters", "equation": "[Cr(H₂O)₆]³⁺ + Br⁻ ⇌ [CrBr(H₂O)₅]²⁺ + H₂O", "known_error": "Against 553 binding constants that were measured, or follow from measured constants, ωB97M-V's values with 12 outer waters were 2.5 powers of ten off on average (50% of their mean size), with a mean error of +1.8. The other methods' average misses were: PBE0-D3(BJ) 3.3, r²SCAN-D4 2.9, CCSD(T) 2.5 (on 131). Between like-charged cases that differ only in the ion or the ligand, the 2741 changes were off by 67% of their measured mean size, and 92% of the 1754 of a power of ten or more had the right sign. Within one oxidation state, the 2708 changes were off by 67% of their measured mean size, and 92% of the 1736 of a power of ten or more had the right sign. The check of ωB97M-V, whose marks were 2 powers of ten, 50% and 85%, was missed. For the 270 with a ligand that we class, like this one, as binding by one donor, the mean error was +0.3, with a standard deviation of 1.9. For the 51 with this case's charges, the mean error was +0.3, with a standard deviation of 2.1. For the 16 with this ion, the mean error was +0.8, with a standard deviation of 3.0. For the 9 with this ligand, the mean error was −0.7, with a standard deviation of 1.3.", "scatter": "Independent searches of one solute's outer waters scatter by about 6 kJ/mol, which here is a standard deviation of about 1.3 in the value.", "log₁₀ K of binding": {"ωB97M-V": -2.9, "PBE0-D3(BJ)": -2.3, "r²SCAN-D4": -3.0}, "agreement": "The 3 methods agree in sign, and span 0.7, or 24% of ωB97M-V's value. They share the structures and the model of the water, whose errors aren't in that spread."}, {"model": "with no outer waters", "equation": "[Cr(H₂O)₆]³⁺ + Br⁻ ⇌ [CrBr(H₂O)₅]²⁺ + H₂O", "known_error": "Against 553 binding constants that were measured, or follow from measured constants, ωB97M-V's values with no outer waters were 9.3 powers of ten off on average (185% of their mean size), with a mean error of +9.3. The other methods' average misses were: PBE0-D3(BJ) 10.0, r²SCAN-D4 10.1, LC-ωPBE-D3(BJ) 10.4, CCSD(T) 9.1 (on 188). Between like-charged cases that differ only in the ion or the ligand, the 2741 changes were off by 121% of their measured mean size, and 93% of the 1754 of a power of ten or more had the right sign. Within one oxidation state, the 2708 changes were off by 120% of their measured mean size, and 93% of the 1736 of a power of ten or more had the right sign. The check of ωB97M-V, whose marks were 2 powers of ten, 50% and 85%, was missed. For the 270 with a ligand that we class, like this one, as binding by one donor, the mean error was +6.9, with a standard deviation of 5.1. For the 51 with this case's charges, the mean error was +10.5, with a standard deviation of 5.4. For the 16 with this ion, the mean error was +14.1, with a standard deviation of 9.2. For the 9 with this ligand, the mean error was +8.0, with a standard deviation of 1.6.", "log₁₀ K of binding": {"ωB97M-V": 7.9, "PBE0-D3(BJ)": 9.1, "r²SCAN-D4": 9.1, "LC-ωPBE-D3(BJ)": 8.9}, "agreement": "The 4 methods agree in sign, and span 1.2, or 15% of ωB97M-V's value. They share the structures and the model of the water, whose errors aren't in that spread.", "in_another_continuum": {"ωB97M-V in C-PCM": 10.5}, "repeats": {"ωB97M-V": 7.87, "ωB97M-V/def2-QZVPPD": 7.77, "ωB97M-V by Psi4": 8.26}}], "free_energy's_parts_kJ_per_mol": {"ωB97M-V energy in a vacuum": -1269.7, "ωB97M-V SMD solvation": 1234.3, "B3LYP-D4 nuclear motion, with spin and symmetry": -9.6, "total with no outer waters": -44.9, "ωB97M-V change to the model with outer waters": 61.6, "total with 12 outer waters": 16.7}, "species": [{"species": "[Cr(H₂O)₆]³⁺", "spin": "quartet", "spins_tried": ["quartet"], "ωB97M-V_⟨S²⟩": 3.763, "coordination_number": 6, "shape": "octahedral", "bonds_to_the_centre": [{"donor": "H₂O", "B3LYP-D4_lengths_Å": [1.988, 1.991, 1.991, 1.993, 1.995, 1.996], "ωB97M-V_bond_orders": [0.37, 0.37, 0.37, 0.37, 0.36, 0.36]}], "ωB97M-V_charges_e": {"Cr": 1.64, "H₂O, on average": 0.23}, "ωB97M-V_spin_on_the_centre": 2.94, "most_positive_proton": {"on": "O", "ωB97M-V_charge_e": 0.457, "B3LYP-D4_bond_length_Å": 0.974}, "ωB97M-V_levels_eV": {"highest filled": -12.449, "lowest empty": -0.584}, "ωB97M-V_dipole_D": 4.31, "ωB97M-V_SMD_solvation_energy_kJ_per_mol": -1988.0, "B3LYP-D4_zero_point_energy_kJ_per_mol": 400.4, "symmetry_number": 24, "searched": {"relaxations by the learned potential": 264, "constitutions ranked by DFT": 5, "forms that DFT began to relax": 3}, "its_clusters_with_outer_waters": [{"hydrogen_bonds_given_to_the_outer_waters": 12, "hydrogen_bonds_taken_from_them": 3, "ωB97M-V_charge_on_them_e": 1.01, "B3LYP-D4_bonds_to_the_centre_Å": {"H₂O": [1.98, 1.987, 1.99, 2.017, 2.017, 2.024]}, "ωB97M-V_chemical_potential_less_that_with_no_outer_waters_kJ_per_mol": -96.3}, {"hydrogen_bonds_given_to_the_outer_waters": 12, "hydrogen_bonds_taken_from_them": 2, "ωB97M-V_charge_on_them_e": 1.02, "B3LYP-D4_bonds_to_the_centre_Å": {"H₂O": [1.986, 1.995, 1.997, 2.0, 2.007, 2.009]}, "ωB97M-V_chemical_potential_less_that_with_no_outer_waters_kJ_per_mol": -104.4}, {"hydrogen_bonds_given_to_the_outer_waters": 12, "hydrogen_bonds_taken_from_them": 2, "ωB97M-V_charge_on_them_e": 1.03, "B3LYP-D4_bonds_to_the_centre_Å": {"H₂O": [1.986, 1.988, 1.999, 2.001, 2.006, 2.012]}, "ωB97M-V_chemical_potential_less_that_with_no_outer_waters_kJ_per_mol": -103.5}]}, {"species": "Br⁻", "spin": "singlet", "ωB97M-V_most_negative_donor's_charge_e": -1.0, "ωB97M-V_levels_eV": {"highest filled": -8.432, "lowest empty": 1.622}, "ωB97M-V_dipole_D": 0.0, "ωB97M-V_SMD_solvation_energy_kJ_per_mol": -253.0, "B3LYP-D4_zero_point_energy_kJ_per_mol": 0.0, "symmetry_number": 1, "its_clusters_with_outer_waters": [{"hydrogen_bonds_given_to_the_outer_waters": 0, "hydrogen_bonds_taken_from_them": 4, "ωB97M-V_charge_on_them_e": -0.25, "ωB97M-V_chemical_potential_less_that_with_no_outer_waters_kJ_per_mol": -22.8}, {"hydrogen_bonds_given_to_the_outer_waters": 0, "hydrogen_bonds_taken_from_them": 5, "ωB97M-V_charge_on_them_e": -0.27, "ωB97M-V_chemical_potential_less_that_with_no_outer_waters_kJ_per_mol": -19.4}, {"hydrogen_bonds_given_to_the_outer_waters": 0, "hydrogen_bonds_taken_from_them": 4, "ωB97M-V_charge_on_them_e": -0.24, "ωB97M-V_chemical_potential_less_that_with_no_outer_waters_kJ_per_mol": -23.0}]}, {"species": "[CrBr(H₂O)₅]²⁺", "spin": "quartet", "spins_tried": ["quartet"], "ωB97M-V_⟨S²⟩": 3.776, "coordination_number": 6, "shape": "octahedral", "opposite_each_other": ["Br and H₂O", "H₂O and H₂O", "H₂O and H₂O"], "bonds_to_the_centre": [{"donor": "Br", "B3LYP-D4_lengths_Å": [2.448], "ωB97M-V_bond_orders": [0.67]}, {"donor": "H₂O", "B3LYP-D4_lengths_Å": [2.004, 2.006, 2.009, 2.014, 2.041], "ωB97M-V_bond_orders": [0.35, 0.35, 0.35, 0.35, 0.29]}], "ωB97M-V_charges_e": {"Cr": 1.5, "Br": -0.54, "H₂O, on average": 0.21}, "ωB97M-V_spin_on_the_centre": 2.96, "most_positive_proton": {"on": "O", "ωB97M-V_charge_e": 0.454, "B3LYP-D4_bond_length_Å": 0.975}, "ωB97M-V_levels_eV": {"highest filled": -10.082, "lowest empty": -0.889}, "ωB97M-V_dipole_D": 15.61, "ωB97M-V_SMD_solvation_energy_kJ_per_mol": -975.9, "B3LYP-D4_zero_point_energy_kJ_per_mol": 336.0, "symmetry_number": 4, "searched": {"relaxations by the learned potential": 132, "constitutions ranked by DFT": 3, "forms that DFT began to relax": 7}, "B3LYP-D4_harmonic_wavenumbers_cm⁻¹": "110 115 124 137 147 158 168 176 185 191 192 202 209 218 255 380 385 419 427 436 461 471 481 531 534 709 726 733 741 751 1581 1585 1588 1589 1591 3705 3706 3711 3711 3716 3780 3781 3783 3787 3790", "B3LYP-D4_atoms_Å": "Cr 0.000 0.000 0.000; Br -0.462 0.147 -2.399; O 0.382 -0.161 1.999; O 1.888 -0.652 -0.254; O -1.828 0.632 0.544; O -0.601 -1.914 0.056; O 0.699 1.878 0.031; H -0.130 0.407 2.602; H 1.313 -0.108 2.279; H 2.526 -0.052 -0.679; H 2.020 -1.533 -0.647; H -2.588 0.051 0.358; H -2.096 1.535 0.297; H -0.860 -2.269 0.926; H -1.251 -2.239 -0.591; H 0.685 2.345 0.887; H 0.397 2.512 -0.644", "its_clusters_with_outer_waters": [{"hydrogen_bonds_given_to_the_outer_waters": 10, "hydrogen_bonds_taken_from_them": 2, "ωB97M-V_charge_on_them_e": 0.81, "B3LYP-D4_bonds_to_the_centre_Å": {"Br": [2.523], "H₂O": [1.991, 2.005, 2.005, 2.007, 2.029]}, "ωB97M-V_chemical_potential_less_that_with_no_outer_waters_kJ_per_mol": -70.6}], "the_first_cluster's_B3LYP-D4_atoms_Å": "Cr 0.000 0.000 0.000; Br -0.871 -0.449 -2.324; O 0.708 0.420 1.855; O 1.858 -0.330 -0.634; O -1.871 0.252 0.680; O -0.137 -1.923 0.550; O 0.177 1.942 -0.465; H 1.055 1.348 1.942; H 1.411 -0.207 2.230; H 2.630 -0.153 -0.029; H 2.095 0.024 -1.538; H -2.143 -0.413 1.361; H -2.144 1.159 0.998; H 0.708 -2.423 0.747; H -0.765 -2.081 1.298; H 0.594 2.494 0.249; H -0.613 2.439 -0.805; O 1.257 3.012 1.724; H 0.561 3.507 2.239; H 2.090 3.499 1.806; O 2.471 -1.186 2.913; H 2.327 -2.053 2.469; H 2.181 -1.280 3.855; O -2.044 -1.765 2.456; H -1.723 -1.288 3.259; H -2.778 -2.336 2.730; O -0.846 4.138 2.928; H -0.967 3.871 3.852; H -1.538 3.647 2.422; O 1.382 -1.290 5.410; H 1.803 -0.716 6.068; H 0.572 -0.806 5.123; O -2.603 2.726 1.331; H -2.513 3.088 0.418; H -3.543 2.804 1.556; O -0.790 -0.086 4.190; H -1.293 0.653 4.565; H -0.350 0.267 3.386; O 4.001 -0.129 0.936; H 3.645 -0.364 1.823; H 4.528 0.676 1.045; O 2.301 0.540 -3.112; H 1.372 0.478 -3.403; H 2.511 1.486 -3.158; O -1.971 3.352 -1.261; H -1.791 4.257 -1.563; H -2.524 2.953 -1.952; O 2.069 -3.257 1.161; H 2.882 -3.134 0.602; H 1.980 -4.209 1.319; O 4.345 -2.666 -0.186; H 4.238 -2.609 -1.148; H 4.389 -1.734 0.121"}], "run_times": ["a search by a learned potential (OrbMol-v2, with a cheap continuum), with single points by B3LYP-D4 in C-PCM water in PySCF, 2 runs (3 to 19 atoms): 18 to 192 s each on 8 vCPUs (AMD EPYC).", "relaxation of the likeliest forms by B3LYP-D4 in C-PCM water, in PySCF, 2 runs (17 to 19 atoms): 407 to 465 s each on 8 vCPUs (AMD EPYC).", "a search by a learned potential (OrbMol-v2, with a cheap continuum), with single points and forces by B3LYP-D4 in C-PCM water in PySCF, 2 runs (17 to 19 atoms): 202 to 285 s each on 8 vCPUs (AMD EPYC).", "relaxation of the likeliest forms by B3LYP-D4 in C-PCM water, in PySCF (3 atoms): 17 s on 4 vCPUs (AMD EPYC).", "vibrations by B3LYP-D4 in C-PCM water, in PySCF (3 atoms): 5 s on 4 vCPUs (AMD EPYC).", "def2-TZVPD single points in PySCF, in four functionals in SMD water, and in ωB97M-V also in C-PCM and a vacuum, 7 runs (1 to 19 atoms): 11 to 579 s each on 4 vCPUs (AMD EPYC).", "vibrations by B3LYP-D4 in C-PCM water, in PySCF, 2 runs (17 to 19 atoms): 334 to 349 s each on 16 vCPUs (AMD EPYC).", "a search of outer waters by a learned potential (OrbMol-v2, with a cheap continuum), 7 runs (37 to 55 atoms): 426 to 1,019 s each on 32 vCPUs (AMD EPYC, Intel Xeon).", "relaxation with outer waters by B3LYP-D4 in C-PCM water, in PySCF, 7 runs (37 to 55 atoms): 309 to 1,918 s each on 16 vCPUs (AMD EPYC, Intel Xeon).", "vibrations with outer waters by B3LYP-D4 in C-PCM water, in PySCF, 15 runs (37 to 55 atoms): 790 to 2,963 s each on 32 vCPUs (AMD EPYC, Intel Xeon).", "def2-TZVPD single points in PySCF, in three functionals in SMD water, 4 runs (53 to 55 atoms): 1,394 to 2,023 s each on 16 vCPUs (AMD EPYC, Intel Xeon).", "single point by B3LYP-D4 in C-PCM water, in PySCF (1 atoms): 13 s on 4 vCPUs (AMD EPYC).", "def2-TZVPD single points in PySCF, in three functionals in SMD water, 3 runs (37 atoms): 606 to 923 s each on 8 vCPUs (AMD EPYC).", "ωB97M-V/def2-QZVPPD single point in SMD water, in PySCF, 2 runs (17 to 19 atoms): 222 to 224 s each on 8 vCPUs (AMD EPYC, Intel Xeon).", "ωB97M-V/def2-QZVPPD single point in SMD water, in PySCF, 2 runs (1 to 3 atoms): 6 to 8 s each on 4 vCPUs (AMD EPYC)."]}